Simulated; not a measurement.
{"formula": "ErAgTe2", "space_group": "P-42_1m", "property": "phonon spectrum", "method": {"name": "harmonic phonons by finite displacements in r²SCAN+rVV10", "program": "Our DFT code for the forces and phonopy 4.13 for the interpolation, with our own scripts for the force constants and sums", "known_error": "In our tests of r²SCAN on insulators without moments, the highest optical frequency at Γ, without any longitudinal shift, was typically 1.3% from the measured one (91 crystals) and the entropy at 298 K 1.2% (62), with nine in ten within about 6 and 4%, but one soft polar mode was 30% too low."}, "notes": ["The force constants are from frozen waves at 6 distinct wavevectors, on a superlattice that is at least 9 Å across.", "The LO–TO splitting is from Born charges and ε∞ found by perturbation theory in our DFT code with r²SCAN.", "The optical frequencies at Γ are without the shift of the longitudinal modes.", "On a superlattice under 10 Å across the displacements may be off by 5% or more, since it has few of the long waves on which they rest.", "The sums over the modes are given whether or not the crystal survives to each temperature, and leave out anharmonicity and thermal expansion.", "The sums also lack the part of the 4f electrons that are held in the core.", "An instability between the calculated wavevectors could be missed, as could a weak one to a uniform strain.", "The Debye temperature is that of a Debye spectrum with the same mean frequency, and can lie far from the usual one, which rests on the sound waves.", "The dispersion's lines are in the reciprocal axes of the conventional cell, and run from Γ up to the wave that doubles the primitive cell. A point with * is interpolated, which is least sure for the lowest branches, and can make a real mode imaginary. At ζ = 0 the longitudinal modes have their shift for that direction. On a superlattice under 10 Å across, a low mode with * can be off by half or more, as one was in our test of HfVGe.", "Our tests of these vibrations against measurement had no crystal with a partly filled 4f shell in the core.", "The values leave out spin–orbit coupling.", "The remaining notes are on the crystal's structure and ground state.", "Only estimates put some other structures of this formula higher, so one may still be lower. They rest partly on a stored DFT result in VASP's r²SCAN+rVV10, shifted by a fit to the scale of our DFT code's r²SCAN+rVV10, and partly on a structure that a learned potential relaxed, and DFT didn't.", "Er is calculated as trivalent, with its 4f electrons held in the core, so their moment and levels are left out. Its PAW file is pslibrary's, regenerated with an added f projector that was set by agreement with VASP.", "r²SCAN+rVV10 puts Cu's and Ag's filled d levels too high, so such a compound's gap is typically 0.6 to 1.1 eV too narrow, and can close.", "The ground state's values with spin–orbit coupling are our DFT code's without it, plus the changes that VASP finds in r²SCAN, since our DFT code can't add it with our PAW files that hold 4f electrons in the core."], "values": {"has_imaginary_modes": false, "highest_frequency_cm-1": 168, "optical_frequencies_at_gamma_cm-1": [39, 39, 40, 56, 69, 69, 77, 87, 103, 103, 114, 114, 114, 117, 128, 128, 130, 133, 144, 144, 154], "highest_longitudinal_frequency_at_gamma_cm-1": 168, "frequencies_at_zone_boundary_cm-1": {"A": [32, 32, 35, 35, 64, 64, 68, 68, 75, 75, 82, 82, 98, 98, 117, 117, 128, 128, 129, 129, 144, 144, 152, 152], "X": [35, 35, 36, 36, 54, 54, 71, 71, 74, 74, 77, 77, 106, 106, 115, 115, 124, 124, 130, 130, 139, 139, 166, 166], "R": [35, 35, 42, 42, 52, 52, 57, 57, 73, 73, 99, 99, 109, 109, 114, 114, 124, 124, 136, 136, 138, 138, 151, 151], "M": [36, 36, 36, 36, 39, 39, 55, 55, 83, 83, 96, 96, 108, 108, 119, 119, 127, 127, 128, 128, 141, 141, 149, 149], "Z": [36, 36, 43, 43, 44, 66, 71, 71, 80, 80, 82, 91, 98, 108, 118, 118, 122, 129, 129, 132, 143, 144, 144, 156]}, "dispersion_cm-1": {"(ζ, 0, 0)": {"ζ = 0": [0, 0, 0, 39, 40, 40, 56, 69, 69, 77, 87, 103, 103, 114, 114, 117, 125, 128, 128, 130, 133, 144, 154, 168], "ζ = 1/8*": [10, 14, 18, 40, 40, 42, 55, 68, 69, 77, 88, 101, 102, 113, 115, 118, 124, 127, 128, 131, 134, 142, 156, 168], "ζ = 1/4*": [20, 25, 32, 40, 46, 49, 53, 65, 70, 77, 89, 97, 99, 111, 114, 120, 121, 125, 128, 131, 136, 140, 160, 168], "ζ = 3/8*": [29, 32, 38, 39, 51, 54, 63, 63, 72, 76, 82, 89, 102, 109, 113, 118, 123, 125, 128, 131, 138, 139, 163, 167], "ζ = 1/2": [35, 35, 36, 36, 54, 54, 71, 71, 74, 74, 77, 77, 106, 106, 115, 115, 124, 124, 130, 130, 139, 139, 166, 166]}, "(ζ, ζ, 0)": {"ζ = 0": [0, 0, 0, 39, 40, 40, 56, 69, 69, 77, 87, 103, 103, 114, 114, 117, 125, 128, 128, 130, 133, 144, 154, 168], "ζ = 1/8*": [13, 15, 27, 39, 41, 47, 54, 66, 70, 78, 90, 96, 104, 113, 116, 118, 123, 125, 129, 131, 135, 144, 155, 168], "ζ = 1/4*": [24, 27, 38, 39, 42, 51, 60, 67, 73, 77, 82, 94, 106, 112, 117, 117, 119, 125, 130, 130, 136, 143, 154, 166], "ζ = 3/8*": [31, 35, 37, 40, 40, 47, 56, 57, 79, 82, 89, 96, 108, 110, 116, 119, 123, 127, 129, 129, 138, 142, 151, 158], "ζ = 1/2": [36, 36, 36, 36, 39, 39, 55, 55, 83, 83, 96, 96, 108, 108, 119, 119, 127, 127, 128, 128, 141, 141, 149, 149]}, "(0, 0, ζ)": {"ζ = 0": [0, 0, 0, 39, 39, 40, 56, 69, 69, 77, 87, 103, 103, 114, 114, 114, 128, 128, 130, 133, 144, 144, 148, 163], "ζ = 1/8*": [16, 16, 28, 38, 38, 41, 60, 69, 69, 78, 88, 100, 100, 114, 115, 115, 128, 128, 130, 132, 144, 144, 147, 162], "ζ = 1/4*": [29, 29, 38, 38, 42, 52, 70, 70, 70, 80, 91, 92, 92, 112, 116, 116, 128, 129, 129, 131, 144, 144, 146, 160], "ζ = 3/8*": [36, 36, 40, 40, 43, 63, 71, 71, 82, 84, 84, 84, 96, 110, 118, 118, 125, 129, 129, 132, 144, 144, 144, 157], "ζ = 1/2": [36, 36, 43, 43, 44, 66, 71, 71, 80, 80, 82, 91, 98, 108, 118, 118, 122, 129, 129, 132, 143, 144, 144, 156]}}, "density_of_states": {"bin_width_cm-1": 10, "percent_of_modes": [0, 0, 1, 11, 8, 6, 6, 7, 5, 5, 6, 10, 11, 8, 7, 5, 2]}, "mean_frequency_cm-1": 94, "mean_frequency_by_element_cm-1": {"Ag": 70, "Er": 91, "Te": 107}, "debye_temperature_of_the_mean_frequency_K": 180, "widest_gap_cm-1": 0, "zero_point_energy_meV_per_atom": 17.4, "vibrational_free_energy_meV_per_atom": {"50 K": 16, "100 K": 7, "200 K": -25, "298 K": -69, "600 K": -249, "1000 K": -547}, "vibrational_entropy_J_per_K_mol_atoms": {"50 K": 9.9, "100 K": 22.4, "200 K": 38.1, "298 K": 47.8, "600 K": 65.1, "1000 K": 77.8}, "isochoric_heat_capacity_J_per_K_mol_atoms": {"50 K": 14.3, "100 K": 21.1, "200 K": 23.9, "298 K": 24.4, "600 K": 24.8, "1000 K": 24.9}, "isochoric_specific_heat_at_298_K_J_per_g_K": 0.184, "mean_on_site_force_constant_N_per_m": {"Ag": 37, "Er": 97, "Te": 97}, "rms_displacement_along_one_axis_at_298_K_Å": {"Ag": 0.157, "Er": 0.105, "Te": 0.107}, "rms_displacement_along_one_axis_at_0_K_Å": {"Ag": 0.052, "Er": 0.037, "Te": 0.04}, "rms_displacement_by_axis_at_298_K_Å": {"Ag": {"c": 0.158, "perpendicular to c": 0.156}, "Er": {"c": 0.104, "perpendicular to c": 0.106}, "Te": {"c": 0.106, "perpendicular to c": 0.108}}}, "structure": {"cell": {"a": 7.056, "c": 4.588}, "sites": [["Ag", "2a", 0, 0, 0], ["Er", "2c", 0, 0.5, 0.1968], ["Te", "4e", 0.2026, 0.7026, 0.7096]], "relaxed_in": "r²SCAN+rVV10", "starting_structure": "a calculated one from the Materials Project"}, "ground_state": {"method": "r²SCAN+rVV10", "program": "our DFT code", "energy_above_hull_meV_per_atom": 0, "magnetic_order_without_4f_moments": "none"}, "notes_on_the_results": {"notes": ["The zone's boundary is listed only where a wave doubles the cell. The softest mode there has 44% of its kinetic energy on Te, 33% on Er and 23% on Ag.", "The spectrum has no gap wider than 6 cm⁻¹."]}, "run_times": {"this_property": ["Our DFT code, r²SCAN+rVV10 single point (8 atoms, 128 k-points): 20 s on 4 vCPUs (AMD EPYC).", "Our DFT code, r²SCAN+rVV10 single point, 33 runs: from 13 s (8 atoms, 128 k-points) to 39 s (16 atoms, 4×4×4 k-mesh) on 16 vCPUs (AMD EPYC), summing to 14 min.", "Our DFT code, r²SCAN DFPT permittivity and Born charges with their ground state (8 atoms, 175 k-points, 1,400-point k-mesh for the field's response in a reduced basis): 2.1 min on 16 vCPUs (AMD EPYC).", "phonopy, phonon spectrum and thermal properties from given force constants (8 atoms): 2 s on 4 vCPUs (Intel Xeon).", "phonopy, phonon density of states from given force constants (8 atoms): 1 s on 4 vCPUs (Intel Xeon).", "phonopy, phonon dispersion from given force constants (8 atoms): 1 s on 4 vCPUs (Intel Xeon).", "Together these used 4.3 vCPU-hours."]}}